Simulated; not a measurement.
{"formula": "Zr9Mo4Si", "space_group": "P6_3/mmc", "property": "relaxed structure and formation energy", "method": {"name": "r²SCAN", "program": "dft", "known_error": "On alloys and other crystals with few anions or none in our tests, it missed measured formation enthalpies by 0.05 eV per atom and volumes by 1.5% on average. Its competing phases and elements may have used any of our builds. Put on one zero, their energies agreed within 0.13 meV per atom in nine of ten, but about one magnetic run in fifty ended in another state."}, "notes": ["A learned potential took the relaxation's first steps, and DFT finished it. No distortion of lower symmetry was looked for, except any that an order of spins or orbitals brings, so the crystal may be unstable against one.", "The hull is built from a list of measured and predicted phases of these elements, in the same method. Most of those were relaxed by a learned potential and then loosely by DFT, which in a few left the potential's cell as it was.", "In our tests the cohesive energies of 22 transition metals missed by 0.4 eV per atom on average, and a compound carries its elements' errors in proportion.", "The states at the Fermi level are averaged over about 0.1 eV.", "A label such as Zr1 counts that element's sites, in the structure's order.", "The formation energy is relative to ω-Zr (lower in r²SCAN than its usual form), bcc Mo and diamond Si.", "Our list of phases has no other structure of this formula, so none was compared."], "values": {"formation_energy_eV_per_atom": -0.189, "energy_above_hull_meV_per_atom": 44, "cohesive_energy_eV_per_atom": 5.79, "band_gap_eV": 0.0, "states_at_fermi_level_per_eV_per_atom": 0.75, "unenhanced_sommerfeld_coefficient_mJ_per_K2_per_mol_of_atoms": 1.77, "density_g_per_cm3": 7.08, "volume_Å3_per_atom": 20.65, "magnetic_order": "none", "dimensions_of_bonding": 3, "is_polar": false, "nearest_neighbours_Å": {"Mo–Mo": 2.73, "Zr–Si": 2.73, "Zr–Mo": 2.92}, "neighbours": {"Zr1": "2 Mo at 2.96 Å, 1 Si at 3.08 Å and 10 Zr (4 at 3.26, 4 at 3.27 and 2 at 3.39 Å)", "Zr2": "1 Si at 2.73 Å, 4 Mo (1 at 2.92, 1 at 3.01 and 2 at 3.15 Å) and 9 Zr at 3.08 to 3.60 Å", "Mo1": "6 Mo at 2.73 Å and 6 Zr at 3.01 Å [icosahedron]", "Mo2": "4 Mo (2 at 2.73 and 2 at 2.82 Å) and 8 Zr (2 at 2.92, 2 at 2.96 and 4 at 3.15 Å) [icosahedron]", "Si": "9 Zr (6 at 2.73 and 3 at 3.08 Å)"}, "lowest_mixture_of_other_formulas": [{"formula": "ZrMo2", "space_group": "Fd-3m", "share_of_atoms": 0.429, "formation_energy_eV_per_atom": -0.13, "structure_is_from": "the Materials Project"}, {"formula": "Zr", "share_of_atoms": 0.357}, {"formula": "Zr2Si", "space_group": "I4/mcm", "share_of_atoms": 0.214, "formation_energy_eV_per_atom": -0.827, "structure_is_from": "the Materials Project"}], "energy_above_that_mixture_meV_per_atom": 44}, "structure": {"cell": {"a": 8.726, "c": 8.768}, "sites": [["Zr", "6h", 0.5372, 0.0744, 0.25], ["Zr", "12k", 0.1974, 0.3948, 0.0448], ["Mo", "2a", 0, 0, 0], ["Mo", "6h", 0.8923, 0.7846, 0.25], ["Si", "2c", "1/3", "2/3", 0.25]], "relaxed_in": "r²SCAN", "before_relaxation": {"source": "a guess, made by putting other elements into another crystal's structure, and relaxing or resizing it with learned potentials", "space_group": "P6_3/mmc", "cell": {"a": 8.773, "c": 8.745}, "sites": [["Zr", "6h", 0.5382, 0.0764, 0.25], ["Zr", "12k", 0.1976, 0.3952, 0.047], ["Mo", "2a", 0, 0, 0], ["Mo", "6h", 0.8916, 0.7832, 0.25], ["Si", "2c", "1/3", "2/3", 0.25]]}}, "notes_on_the_results": {"notes": ["The relaxed crystal is itself among the listed phases, one built by analogy with a form of Hf₉Mo₄Si.", "No lower state came from starting with parallel or opposed spins."]}, "run_times": {"relaxation_and_ground_state": ["The learned potential PET-MAD, first guess at the structure, which DFT may not use (28 atoms): 10 s on 4 vCPUs (Intel Xeon).", "r²SCAN single point, 2 runs (28 atoms): 31 s (4×4×4 k-mesh, light settings) and 47 s (3×3×3 k-mesh, spin-polarised) on 4 vCPUs (Intel Xeon).", "r²SCAN single point, 10 runs: from 18 s (28 atoms, 4×4×4 k-mesh, spin-polarised, light settings) to 1.7 min (56 atoms, 32 k-points, spin-polarised, light settings) on 16 vCPUs (Intel Xeon), summing to 6.7 min.", "r²SCAN relaxation (28 atoms, 5×5×5 k-mesh, 5 steps): 37 s on 16 vCPUs (Intel Xeon).", "r²SCAN single point with band energies (28 atoms, 5×5×5 k-mesh, bands at 58 k-points): 52 s on 16 vCPUs (Intel Xeon).", "Together these used 2.3 vCPU-hours."]}}